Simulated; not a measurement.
{"formula": "Ba2OsH6", "space_group": "Fm-3m", "property": "quasiparticle band gap", "method": {"name": "G₀W₀ from r²SCAN, without phonons or spin–orbit coupling, but for the values that name the coupling", "program": "dft", "known_error": "In our tests on nine compounds of Fe, Co, Ni, Ru or Pt without moments, whose gaps are under 3 eV, G₀W₀ from r²SCAN missed the measured gap by 0.25 eV on average, and was usually too wide."}, "notes": ["For the gap with spin–orbit coupling, each band edge is moved as the coupling moves it in r²SCAN.", "Excitons absorb light below this gap: by some tens of meV in a covalent semiconductor, by up to several tenths of an eV in an oxide, and by 1 to 4 eV where molecular ions or separate groups, such as NO₂⁻ or VO₄³⁻, hold them.", "The DFT code gives the quasiparticle levels, and our own scripts extrapolate them in plane waves and k-points and interpolate them onto a denser mesh of k-points."], "values": {"band_gap_eV": 3.49, "gap_type": "indirect", "valence_top_at": "Γ", "conduction_bottom_at": "X", "least_direct_gap_eV": 3.77, "least_direct_gap_at": "X", "numerical_error_eV": 0.06, "quasiparticle_weight_at_valence_top": 0.76, "quasiparticle_weight_at_conduction_bottom": 0.82, "gap_between_the_same_states_in_r²SCAN_eV": 2.25, "gap_between_the_same_states_with_bare_exchange_eV": 9.7, "band_gap_with_spin_orbit_eV": 3.26, "least_direct_gap_with_spin_orbit_eV": 3.57}, "structure": {"cell": {"a": 8.056}, "sites": [["Ba", "8c", 0.25, 0.25, 0.25], ["Os", "4a", 0, 0, 0], ["H", "24e", 0.215, 0, 0]], "relaxed_in": "r²SCAN", "starting_structure": "a calculated one from the Materials Project"}, "ground_state": {"method": "r²SCAN", "program": "dft", "energy_above_hull_meV_per_atom": 0, "band_gap_eV": 2.25, "band_gap_with_spin_orbit_eV": 2.01, "magnetic_order": "none"}, "notes_on_the_results": {"notes": ["On 64 k-points, with the screening and the empty bands cut off at 100 eV, G₀W₀'s gap is an unconverged 3.18 eV. Extrapolating the mesh, from 16 and 64 points, changes that by 0.00 eV. Extrapolating the basis, by runs with harder PAW files and cutoffs of up to 400 eV on a coarser mesh, and by a remainder that is fitted to higher cutoffs in small cells, changes it by +0.31 eV. The numerical error is about ±0.06 eV, mostly from the basis."]}, "run_times": {"this_property": ["G₀W₀@r²SCAN quasiparticle energies with their ground state, 5 runs (9 atoms): from 7 s (4 k-points, 318 bands, 100 eV screening cutoff) to 37 s (4 k-points, 1,265 bands, 260 eV screening cutoff) on 4 vCPUs (Intel Xeon), summing to 95 s.", "G₀W₀@r²SCAN quasiparticle energies with their ground state (9 atoms, 4 k-points, 2,396 bands, 400 eV screening cutoff): 18 s on 16 vCPUs (AMD EPYC).", "r²SCAN single point with band energies (9 atoms, 4×4×4 k-mesh, bands at 3 k-points): 2 s on 4 vCPUs (AMD EPYC).", "r²SCAN+SOC single point with band energies (9 atoms, 4×4×4 k-mesh, with a search for the band edges over many further k-points): 7 s on 16 vCPUs (AMD EPYC).", "Together these used 13 vCPU-minutes."]}}